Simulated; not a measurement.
{"formula": "Sc6Ge2Te3Se", "space_group": "C2/m", "property": "band gap", "method": {"name": "HSE06, without phonons or spin–orbit coupling, but for the values that name the coupling", "program": "dft", "known_error": "In our tests HSE06 closed several narrow gaps, of up to 0.3 eV, and an optical one of 0.75 eV. A zero can also be false where the real crystal has a lower symmetry."}, "notes": ["The calculation keeps the crystal's symmetry, so it could miss a gap that needs orbitals or charges to order, or atoms to pair."], "structure": {"cell": {"a": 17.662, "b": 4.001, "c": 8.126, "beta": 104.37}, "sites": [["Sc", "4i", 0.164, 0, 0.6085], ["Sc", "4i", 0.1742, 0, 0.0645], ["Sc", "4i", 0.4883, 0, 0.2594], ["Ge", "4i", 0.333, 0, 0.1672], ["Te", "2a", 0, 0, 0], ["Te", "4i", 0.3363, 0, 0.6654], ["Se", "2c", 0, 0, 0.5]], "relaxed_in": "r²SCAN", "starting_structure": "a calculated one from the Alexandria database"}, "values": {"band_gap_eV": 0.0, "band_gap_with_spin_orbit_eV": 0.0}, "ground_state": {"method": "r²SCAN", "program": "dft", "energy_above_hull_meV_per_atom": 8, "band_gap_eV": 0.0, "band_gap_with_spin_orbit_eV": 0.0, "magnetic_order": "none"}, "notes_on_the_results": {"notes": ["When HSE06 is made self-consistent with spin–orbit coupling, there is still no gap."]}, "run_times": {"this_property": ["HSE06 single point with band energies (12 atoms, 80 k-points, bands at 12 k-points): 43 s on 16 vCPUs (AMD EPYC).", "r²SCAN+SOC single point with band energies (12 atoms, 96 k-points, with a search for the band edges over many further k-points): 24 s on 16 vCPUs (AMD EPYC).", "HSE06+SOC single point with band energies (12 atoms, 80 k-points, bands at 5 k-points): 4.5 min on 32 vCPUs (Intel Xeon).", "Together these used 2.7 vCPU-hours."]}}